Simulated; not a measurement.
{"formula": "PtCu3Au2", "space_group": "Cmmm", "property": "optical response and colour of a metal", "method": {"name": "r²SCAN", "program": "dft", "known_error": "In our tests on 21 metals, its reflectance near 633 nm missed the measured one by 4 percentage points in the median, but by 19 to 28 in copper, TiN and AuAl₂, and in an earlier test by 38 in VN."}, "notes": ["The spectrum is that of independent particles, without local fields or spin–orbit coupling. The free electrons' damping isn't calculated, but taken as 0.1 eV. The transitions between bands are smeared by 0.1 eV, and their lifetimes, which would smooth peaks and dips, are left out.", "A reflectance is a flat surface's at normal incidence, and the colour is that of its mirror reflection in daylight. They and ε are means over polarisations. The film is free-standing and has that mean ε, and the sunlight is AM1.5G. The sphere is far smaller than the wavelength, and a value for a range is a mean over photon energy.", "r²SCAN puts the filled d bands of Cu and Au too high, so any transitions from them begin too low, in a true metal by some tenths of an eV.", "The lowest plasmon is taken as the first energy at which ε₁ rises through zero with an ε₂ under 2, or under 5 if that zero is sharp."], "structure": {"cell": {"a": 4.003, "b": 12, "c": 7.054}, "sites": [["Pt", "4i", 0, 0.1677, 0], ["Cu", "4k", 0, 0, 0.244], ["Cu", "8n", 0, 0.3315, 0.2439], ["Au", "2b", 0.5, 0, 0], ["Au", "2c", 0.5, 0, 0.5], ["Au", "4j", 0, 0.1661, 0.5]], "relaxed_in": "r²SCAN", "starting_structure": "a calculated one from the Alexandria database"}, "values": {"unscreened_plasma_energy_of_free_electrons_eV": 6.7, "least_unscreened_plasma_energy_over_polarisations_eV": 6.48, "polarisation_of_plasmon_and_onset": "none, as they are those of the mean ε", "lowest_plasmon_eV": null, "interband_onset_eV": null, "reflectance_percent": {"450 nm": 55, "550 nm": 63, "633 nm": 68, "650 nm": 69}, "permittivity_at_633_nm": {"ε1": -12, "ε2": 16}, "interband_ε2": {"0.5 eV": 33, "0.75 eV": 25, "1 eV": 28, "1.25 eV": 25, "1.5 eV": 22, "2 eV": 15, "3 eV": 9.3, "5 eV": 5.4}, "plasmonic_quality_−ε1/ε2_at_633_nm": 0.75, "colour_CIELAB": {"L*": 84, "a*": 1, "b*": 8, "C*": 8}, "sunlight_absorbed_by_an_opaque_piece_percent": 31, "daylight_through_a_10_nm_film_percent": 29, "width_of_hyperbolic_range_eV": 0.0, "absorption_of_a_small_sphere_in_water_um2_per_um3": {"400 to 700 nm": 21, "700 to 1350 nm": 4.2}, "mean_interband_ε2_from_800_to_2500_nm": 26}, "ground_state": {"method": "r²SCAN", "program": "dft", "energy_above_hull_meV_per_atom": 0, "magnetic_order": "none"}, "notes_on_the_results": {"notes": ["The free electrons' plasma energy is 6.70 eV (6.6 along a, 6.5 along b and 7.0 along c). The mean ε₁ first rises through zero at 6.01 eV, but with an ε₂ of 4.5 that is too damped to count as a plasmon. With such a loss a zero counts only if its width is under a fifth of its energy, and this one's width is more than that energy. The mean ε has no plasmon up to 24 eV.", "The mean ε₂ of the transitions between bands is already over 1 at 0.3 eV, the lowest energy that is looked at, so no onset is given.", "At 633 nm, depending on the polarisation, it reflects 70% along a, 70% along b and 65% along c, a contrast of 5 points.", "The absorption of a small sphere of it in water has no strong, clear peak between 0.5 and 5 eV, but rises to 80 μm² per μm³ by 5 eV. The sphere's plasmon needs ε₁ near −3.5 and a small ε₂.", "From 5.56 eV to 7.32 eV, ε₁ is negative for one polarisation and positive for another, and that is the widest of several such stretches. But to count as hyperbolic it has to be larger in size than ε₂ in both, and no such range is 0.05 eV wide. Within that stretch it comes nearest at 5.79 eV, where ε is −0.51 + 4.9i along a, −0.53 + 4.9i along b and 0.44 + 4.0i along c."]}, "run_times": {"this_property": ["r²SCAN single point with independent-particle optics (12 atoms, 384 k-points, 178 bands, k·p interpolation between the k-points): 5.1 min on 4 vCPUs (AMD EPYC)."]}}